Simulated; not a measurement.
{"formula": "Y5Bi4S", "space_group": "I4/m", "property": "orbital make-up of the electronic states", "method": {"name": "r²SCAN+rVV10, with Löwdin's projections of the states", "program": "our DFT code", "known_error": "In our tests on 61 crystals, our DFT code and VASP agreed within 0.05 eV on a centre and 1 point on a share nine times in ten, but another choice of orbitals often changes a share by 10 to 60% of itself, and typically moves a centre by 0.1 eV, or by 0.3 for an early metal's d and 0.7 for a metal's p."}, "notes": ["Our DFT code projects the states on free atoms' orbitals, made orthogonal by Löwdin's method, and our own script averages over energy, so counts and shares are approximate.", "A shell's centre is the mean energy of the middle 80% of its filled states, over all its element's atoms, and its marks are the means around their 10% and 90% points. Its count includes its share of the bonds, so a formally empty shell has one too.", "Energies are from the Fermi level, and states are counted down to −17 eV. A shell may have gaps between its marks, so its centre is a mean and needn't be a level. Weight in a distant band can pull a mark far out, and the centre too.", "Densities of states are of both spins, and are converged to about 5%, except beside narrow peaks and in dips. Those at the Fermi level are averaged over about 0.1 eV, so beside a steep edge they take in its tail.", "The rest of the states lies in shells that aren't named, such as most elements' outer s, or in no orbital, as between the atoms. Most metals' empty p shells aren't projected on, so their neighbours' counts and shares take in part of that weight.", "The d shell of Y is wide enough to take in part of the neighbours' states, so its weight in the filled states and at the Fermi level can be too high.", "These states are calculated without spin–orbit coupling, which would split Bi 6p."], "values": {"filled_shells": {"Y 4d": {"electrons_per_atom": 2.0, "centre_eV": null, "lower_mark_eV": null, "upper_mark_eV": -1.0}, "Bi 6s": {"electrons_per_atom": 1.6, "centre_eV": -11.32, "lower_mark_eV": -11.7, "upper_mark_eV": -10.7}, "Bi 6p": {"electrons_per_atom": 3.9, "centre_eV": -2.78, "lower_mark_eV": -4.2, "upper_mark_eV": -1.6}, "S 3p": {"electrons_per_atom": 4.8, "centre_eV": -4.94, "lower_mark_eV": -5.3, "upper_mark_eV": -3.5}}, "states_at_the_fermi_level_per_eV_per_atom": 0.24, "mean_states_per_eV_per_atom_in_ranges_from_the_fermi_level": {"−1.5 to 0 eV": 0.19, "−0.3 to 0 eV": 0.19, "0 to 0.3 eV": 0.29, "0 to 1.5 eV": 0.56}, "shares_at_the_fermi_level_percent": {"Y 4d": 81, "Bi 6p": 13, "S 3p": 1, "the rest": 4}, "states_at_the_fermi_level_per_eV_per_atom_of_its_element": {"Y 4d": 0.38, "Bi 6s": 0.002, "Bi 6p": 0.08, "S 3p": 0.028}}, "structure": {"cell": {"a": 9.703, "c": 6.187}, "sites": [["Y", "2a", 0, 0, 0], ["Y", "8h", 0.2165, 0.4017, 0], ["Bi", "8h", 0.0937, 0.6975, 0], ["S", "2b", 0, 0, 0.5]], "relaxed_in": "r²SCAN+rVV10", "starting_structure": "a calculated one from the Alexandria database"}, "ground_state": {"method": "r²SCAN+rVV10", "program": "our DFT code", "energy_above_hull_meV_per_atom": 54, "magnetic_order": "none"}, "notes_on_the_results": {"notes": ["Part of Y 4d lies far down, among the s bands, which pull its lower mark down to −8.8 eV, and can pull its centre too, which comes out at −3.04 eV, so neither is given as a value.", "Within 1.5 eV of the Fermi level the density of states, per eV and atom and averaged over about 0.1 eV, is highest (1.02) at +1.45 eV. Within 1.5 eV of the Fermi level it is lowest (0.10) at −0.80 eV.", "The remaining notes are on the crystal's structure and ground state.", "The crystal's relaxation began in space group I4 with 10 atoms in the primitive cell, and ended within 0.03 Å of the higher symmetry of space group I4/m."]}, "run_times": {"this_property": ["Our DFT code, r²SCAN+rVV10 single point with density of states (10 atoms, 7×7×7 k-mesh, 13×13×13 k-mesh for the density of states): 95 s on 16 vCPUs (AMD EPYC)."]}}